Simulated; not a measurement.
{"formula": "C8H6MoO3", "space_group": "P2_1/c", "property": "refractive index and optical absorption", "method": {"name": "r²SCAN+rVV10 by independent particles, moved to HSE06's gap, without excitons, local fields, phonons or spin–orbit coupling", "program": "dft", "known_error": "In our tests on three crystals of molecules or rare-gas atoms the refractive index was 6 to 9% too high, partly because their relaxed cells are denser than the measured ones."}, "notes": ["The onsets rest on HSE06's gap, which is too narrow in such crystals, and leave out excitons, which lower a real edge and so take back much of that error, or reverse it. In our two tests, that gap lay 0.3 and 0.4 eV above the measured edge of absorption.", "The remaining notes are on the crystal's structure and ground state.", "In a crystal of molecules, the gap in r²SCAN+rVV10 was typically 35 to 45% narrower than by G₀W₀ in our tests."], "structure": {"cell": {"a": 10.948, "b": 7.496, "c": 11.315, "beta": 118.12}, "sites": [["Mo", "4e", 0.2363, 0.006, 0.2329], ["H", "4e", 0.1723, 0.6071, 0.1714], ["H", "4e", 0.1967, 0.6977, 0.4842], ["H", "4e", 0.2293, 0.008, 0.3808], ["H", "4e", 0.3885, 0.6837, 0.4103], ["H", "4e", 0.4288, 0.4992, 0.609], ["H", "4e", 0.4522, 0.0736, 0.6279], ["C", "4e", 0.0509, 0.5136, 0.7189], ["C", "4e", 0.1429, 0.1951, 0.0976], ["C", "4e", 0.2546, 0.6997, 0.1891], ["C", "4e", 0.2669, 0.6962, 0.5905], ["C", "4e", 0.3114, 0.2192, 0.3432], ["C", "4e", 0.3687, 0.7592, 0.8155], ["C", "4e", 0.3898, 0.591, 0.6563], ["C", "4e", 0.4527, 0.6307, 0.7954], ["O", "4e", 0.0563, 0.0288, 0.7859], ["O", "4e", 0.0897, 0.1914, 0.5216], ["O", "4e", 0.3573, 0.1574, 0.9112]], "relaxed_in": "r²SCAN+rVV10", "starting_structure": "a measured one from the Crystallography Open Database"}, "values": {"refractive_index_at_long_wavelengths": 1.91, "electronic_permittivity": 3.65, "refractive_index_at_589_nm": 1.97, "refractive_index_at_589_nm_by_polarisation": {"along c": 1.9, "along b": 2.01, "perpendicular to the bc plane": 2.01}, "birefringence_at_long_wavelengths": 0.096, "birefringence_at_589_nm": 0.117, "abbe_number": 20, "onset_of_direct_absorption_at_1_per_μm_eV": 4.48, "onset_above_band_gap_eV": 0.01, "onset_of_direct_absorption_at_10_per_μm_eV": 4.51, "direct_absorption_at_589_nm_per_μm": 0, "efficiency_of_an_ideal_solar_cell_0.5_μm_thick_by_direct_absorption_percent": 0.0}, "ground_state": {"method": "r²SCAN+rVV10", "program": "dft", "energy_above_hull_meV_per_atom": 342, "magnetic_order": "none"}, "notes_on_the_results": {"notes": ["Every transition is moved up by 0.81 eV, which makes the least direct gap 4.48 eV, as in HSE06. That is also its band gap, to within 0.02 eV.", "The transition across r²SCAN+rVV10's least direct gap, at Γ, is weak: its Kane energy 2|p|²/m is 0.76 eV, as a mean over polarisations. That is summed over the 2 transitions within about 0.03 eV of the lowest. The first transition at that point whose mean Kane energy is 1 eV or more lies 0.12 eV higher. But absorption is strong just above that gap, so the transition across the least direct gap doesn't describe the edge.", "The polarisations' onsets lie close together: their spread, from where one reaches 1 per μm to where all do, is 0.05 eV.", "Up to 11 eV, the mean ε₂, smoothed by 0.1 eV, has 5 peaks, of which the lowest in energy and the most prominent are 6.1 at 4.7 eV, 7.0 at 6.0 eV, 5.2 at 7.0 eV and 3.8 at 8.0 eV.", "The remaining notes are on the crystal's structure and ground state.", "Its volume ends 6% smaller than in the measured structure from which it began. The calculation leaves out thermal and zero-point expansion."]}, "run_times": {"this_property": ["HSE06 single point with band energies (72 atoms, 9 k-points, bands at 7 k-points): 65 s on 32 vCPUs (Intel Xeon).", "r²SCAN+rVV10 single point with independent-particle optics (72 atoms, 24 k-points, 12-point k-mesh for the optics, 348 bands, k·p interpolation between the k-points): 58 s on 16 vCPUs (Intel Xeon).", "r²SCAN+rVV10 single point with independent-particle optics (72 atoms, 24 k-points, 1 k-point for the optics, 134 empty bands): 48 s on 16 vCPUs (Intel Xeon).", "Together these used 63 vCPU-minutes."]}}